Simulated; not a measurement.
{"formula": "CdZn3Se4", "space_group": "Amm2", "property": "Bader charges", "method": {"name": "r²SCAN+rVV10, with Bader's analysis of the density", "program": "our DFT code", "known_error": "In our tests on over 100 crystals, our DFT code's and VASP's mean charges of an element differed by 0.01 e in the median, and by about 0.3 e at most, in perchlorates, where our DFT code's match a calculation with all the electrons."}, "notes": ["A Bader charge is not an oxidation state: in a salt it's usually smaller, and in an alloy it also counts how the atoms share the space.", "Our own script averages the atoms' charges, and gives any maximum of the density on a bond between two like atoms of a non-metal or metalloid to those atoms.", "The remaining notes are on the crystal's structure and ground state.", "The gap in r²SCAN+rVV10 is typically 20 to 30% too narrow, by our tests."], "caution": "The crystal's structure or ground state is in some doubt; see the notes after the results.", "structure": {"cell": {"a": 4.057, "b": 8.147, "c": 11.548}, "sites": [["Cd", "2a", 0, 0, 0], ["Zn", "2a", 0, 0, 0.4969], ["Zn", "4e", 0.5, 0.2486, 0.2477], ["Se", "2b", 0.5, 0, 0.3722], ["Se", "2b", 0.5, 0, 0.8606], ["Se", "4d", 0, 0.2381, 0.6284]], "relaxed_in": "r²SCAN+rVV10", "starting_structure": "a calculated one from the Materials Project"}, "values": {"mean_charges_e": {"Cd": 0.78, "Zn": 0.84, "Se": -0.82}, "mean_basin_volumes_Å3": {"Cd": 20.9, "Zn": 14.9, "Se": 31.3}}, "ground_state": {"method": "r²SCAN+rVV10", "program": "our DFT code", "energy_above_hull_meV_per_atom": 19, "magnetic_order": "none"}, "notes_on_the_results": {"notes": ["The remaining notes are on the crystal's structure and ground state.", "Another structure of this formula, one from the Materials Project in space group P-43m, lies 6 meV per atom below the crystal."]}, "run_times": {"this_property": ["Our DFT code, r²SCAN+rVV10 single point with Bader charges (8 atoms, 224 k-points): 23 s on 4 vCPUs (AMD EPYC)."]}}